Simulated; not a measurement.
{"formula": "Ti3Co20B6", "space_group": "Fm-3m", "property": "magnetic ground state among collinear orders", "method": {"name": "r²SCAN", "program": "dft", "known_error": "On metals of V to Ni other than oxides and halides in our tests, it told rightly whether a magnet has a net moment or is an antiferromagnet in 82 of 96, made strong magnets' net moments 14% too large on average, and gave moments to 13 of 22 that have no magnetic order. Its competing phases and elements may have used one too. Put on one zero, their energies agreed within 0.13 meV per atom in nine of ten, but about one magnetic run in fifty ended in another state."}, "notes": ["The moments are spins alone, and a site's is that within a sphere whose radius is about 0.4 of its atom's shortest bond.", "A label such as Ti1 counts that element's sites, in the structure's order.", "Moments that are too large can reverse the polarisation's sign, as they do in iron.", "r²SCAN puts the magnetic metals Cr, Fe and Co too low in energy beside many of their compounds, so one that has been made can seem unstable, most of all where that element is among its competing phases.", "In our tests r²SCAN made most magnetic metals' net moments too large, a few by over half. A weak moment can be several times too large, and even a large one may not be real."], "caution": "Some of these results are doubtful; see the notes after them.", "structure": {"cell": {"a": 10.459}, "sites": [["Ti", "4a", 0, 0, 0], ["Ti", "8c", 0.25, 0.25, 0.25], ["Co", "32f", 0.383, 0.383, 0.383], ["Co", "48h", 0, 0.1735, 0.1735], ["B", "24e", 0.2686, 0, 0]], "relaxed_in": "r²SCAN", "starting_structure": "a calculated one from the Materials Project"}, "values": {"magnetic_order": "ferromagnetic", "kind_of_order_is_decided_in_this_method": true, "net_moment_μB_per_formula_unit": 23.44, "magnetisation_T": 0.96, "site_moments_μB": {"Ti1": -0.47, "Ti2": -0.45, "Co1": 1.13, "Co2": 1.52, "B": -0.09}, "spin_polarisation_at_fermi_level_percent": -24, "list_of_orders": [{"order": "parallel spins", "energy_meV_per_magnetic_atom": 0}, {"order": "spins opposed in none of the Co2–Co2 pairs at 2.26 Å and half of the Co1–Co1 pairs at 2.45 Å", "energy_meV_per_magnetic_atom": 65}, {"order": "spins opposed in 2/3 of the Co2–Co2 pairs at 2.26 Å and none of the Co1–Co1 pairs at 2.45 Å", "energy_meV_per_magnetic_atom": 76}, {"order": "spins opposed in all of the Co2–Co2 pairs at 2.26 Å and 1/3 of the Co1–Co1 pairs at 2.45 Å (0.4 to 1.4 μB on Co)", "energy_meV_per_magnetic_atom": 127}]}, "measured": ["Measured on Ti3Co20B6 (phase not stated): saturation moment per atom 0.469 μB (4.2 K, at 1.8 T)."], "ground_state": {"method": "r²SCAN", "program": "dft", "energy_above_hull_meV_per_atom": 77}, "notes_on_the_results": {"notes": ["By their coarse meshes of k-points, the list's energies can be several meV off.", "The polarisation is averaged over about 0.1 eV, and is negative since it favours the minority spin.", "The opposed moments on Ti are too small to count in the order's name, and over 0.5 μB they would make it ferrimagnetic.", "This is the lowest state found from 11 collinear starts. The list's distances and energies, per Co, are from rougher runs with fewer k-points, on the structure relaxed from parallel spins. With the two compared states relaxed and with the full k-points, the best other state lies 62 meV per Co higher. The list leaves out the state without moments, which lies at +219."]}}